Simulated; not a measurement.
{"formula": "BaNiF4", "space_group": "Cmc2_1", "property": "relaxed structure and ground state", "method": {"name": "PBEsol", "program": "dft", "in_general": "The crystal is relaxed with density functional theory in a plane-wave PAW code, using PBEsol, a GGA functional, with spin. DFT starts from a learned potential's guess (PET-MAD or PET-OMat) where that lies near the starting structure, and from the starting structure too where the guess goes far. A few collinear magnetic orders are tried wherever a moment survives, and the relaxation keeps the starting symmetry unless such an order lowers it. All this is at 0 K, for perfectly ordered crystals, without zero-point energy, spin–orbit coupling, a Hubbard U or long-range dispersion forces."}, "values": {"volume_Å3_per_atom": 14.22, "density_g_per_cm3": 5.29, "formation_energy_eV_per_atom": -2.789, "band_gap_eV": 1.4, "least_direct_gap_eV": 1.4, "magnetic_order": "antiferromagnetic", "net_spin_moment_μB_per_formula_unit": 0.0, "largest_atomic_spin_moment_μB": 1.54}, "structure": {"cell": {"a": 4.126, "b": 14.399, "c": 5.746}, "sites": [["Ba", "4a", 0, 0.145, 0], ["Ni", "4a", 0, 0.4119, 0.0405], ["F", "4a", 0, 0.0817, 0.5435], ["F", "4a", 0, 0.3012, 0.2391], ["F", "4a", 0, 0.3327, 0.7663], ["F", "4a", 0, 0.4748, 0.3513]], "relaxed_in": "PBEsol", "starting_structure": "a measured one from the Crystallography Open Database", "before_relaxation": {"space_group": "Cmc2_1", "cell": {"a": 4.159, "b": 14.492, "c": 5.808}, "sites": [["Ba", "4a", 0, 0.1458, 0], ["Ni", "4a", 0, 0.4122, 0.0363], ["F", "4a", 0, 0.0798, 0.5411], ["F", "4a", 0, 0.302, 0.2384], ["F", "4a", 0, 0.3329, 0.7665], ["F", "4a", 0, 0.4757, 0.3497]]}}, "measured": ["Measured at an unlisted temperature: a = 4.159 Å, b = 14.492 Å and c = 5.808 Å (Kim et al., Journal of the American Chemical Society, 2010; COD 4103705). The relaxed volume is 2.5% smaller. In the measured cell, the relaxed fractional coordinates put every atom within 0.03 Å of its measured place."], "notes_on_the_results": {"notes": ["Relaxed BaNiF₄: space group Cmc2_1, 12 atoms in the primitive cell, 14.22 Å³ per atom, 5.29 g/cm³", "Neighbours: Ba has 11 F at 2.59 to 3.27 Å [2 more F at 3.79 Å]. Ni has 6 F at 1.94 to 2.07 Å [NiF₆ octahedron, angles 81 to 97°]. F1 has 2 Ni at 2.07 Å (175° apart) and 3 Ba (1 at 2.78, 1 at 3.25 and 1 at 3.27 Å). F2 has 1 Ni at 1.96 Å and 3 Ba (1 at 2.64 and 2 at 2.67 Å). F3 has 1 Ni at 1.94 Å and 3 Ba (2 at 2.59 and 1 at 3.02 Å). F4 has 2 Ni at 1.96 and 2.00 Å (151° apart) and 2 Ba at 2.82 Å. The shortest Ba–Ni distance is 3.45 Å and Ni–Ni 3.83 Å.", "Formation energy: −2.789 eV per atom, from bcc Ba (space group Im-3m), ferromagnetic fcc Ni (space group Fm-3m) and F₂ molecules.", "Magnetism: antiferromagnetic, with no net moment. Spins are opposed in all of the Ni–Ni pairs at 3.83 Å and in all at 4.13 Å. The spins form alternating (112) layers, 2.3 Å apart. The pairs that F bridges at over 140° are Ni–F–Ni at 3.83 Å (151°) and 4.13 Å (175°), all opposed. The moments within atomic spheres, whose radii are about 0.4 of each atom's shortest bond and so grow with it, are Ni ±1.54, F2 ±0.05, F3 ±0.05 μB.", "This is the lowest state found from ten collinear starts. On the structure relaxed from parallel spins, rougher runs with fewer k-points give the states these energies in meV per Ni, by the share of Ni–Ni pairs that are opposed: this order (all at 3.83 Å, all at 4.14 Å and half at 5.88 Å), −91; half at 3.83 Å, all at 4.14 Å and half at 5.88 Å, −79; none at 3.83 Å, all at 4.14 Å and half at 5.88 Å, −66; all at 3.83 Å, none at 4.14 Å and none at 5.88 Å, −29; parallel, 0. With each relaxed and with the full k-points, this state lies 101 meV per Ni below parallel spins. The list leaves out further states, from −29 up.", "Band gap (PBEsol): 1.40 eV, direct. That is in the zone of the magnetic cell, which is twice as large as the crystal's primitive cell and folds its bands."]}, "run_times": {"this_calculation": ["PBEsol single point, 14 runs: from 9 s (12 atoms, 72 k-points, light settings) to 37 s (12 atoms, 288 k-points, spin-polarised) on 4 vCPUs, summing to 4.7 min.", "PBEsol single point, 2 runs (24 atoms, spin-polarised): 12 s (50 k-points, light settings) and 16 s (120 k-points) on 16 vCPUs.", "PBEsol relaxation, 2 runs (spin-polarised): 16 s (24 atoms, 24 k-points, 6 steps) and 23 s (12 atoms, 135 k-points, 7 steps) on 16 vCPUs.", "PBEsol single point with band energies, 2 runs (24 atoms, 120 k-points, spin-polarised): 40 s (bands at 49 k-points) and 55 s (bands at 87 k-points) on 16 vCPUs (AMD EPYC).", "Together these used 62 vCPU-minutes."]}}